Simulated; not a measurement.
{"formula": "TiW", "space_group": "Pmmn", "property": "surface energy and work function", "of": {"face": "(0 1 0)", "termination": "TiW, with TiW at 2.24 Å beneath it as cut"}, "method": {"name": "r²SCAN on a slab", "program": "dft", "known_error": "In our r²SCAN tests, work functions were 0.2 eV too low on average and up to 0.7 (37 faces of 16 crystals), and five elements' mean surface energies within 21% of measurement; compounds' are untested."}, "notes": ["The surface stress is rough: in our test on one face of a metal, it went from 0.8 to 1.9 N/m with the mesh and the thickness.", "The slab is bare and stoichiometric. A learned potential (PET-OMat) chose its cut and starting positions, from which r²SCAN relaxed it. A reconstruction may have been missed, and no other thickness was tried.", "The values leave out spin–orbit coupling."], "values": {"surface_energy_J_per_m2": 2.61, "work_function_eV": 4.6, "tensile_surface_stress_averaged_over_directions_N_per_m": 1.5, "outer_atoms_move_out_from_slab_middle_A": {"Ti": {"least": -0.15, "greatest": 0.05}, "W": -0.08}}, "structure": {"origin_choice": 2, "cell": {"a": 3.167, "b": 4.487, "c": 9.157}, "sites": [["Ti", "2a", 0.25, 0.25, 0.0235], ["Ti", "2b", 0.25, 0.75, 0.2525], ["W", "2a", 0.25, 0.25, 0.4944], ["W", "2b", 0.25, 0.75, 0.7412]], "relaxed_in": "r²SCAN", "starting_structure": "a calculated one from the Open Quantum Materials Database", "slab": {"atoms": 24, "thickness_A": 13.5, "surface_cell": {"a": 3.17, "b": 9.16, "gamma": 90.0}}}, "ground_state": {"method": "r²SCAN", "program": "dft", "energy_above_hull_meV_per_atom": 52, "magnetic_order": "none"}, "notes_on_the_results": {"notes": ["The cut breaks 27.6 Ti–W (2.75 to 3.42 Å), 13.8 Ti–Ti (2.78 to 3.07 Å) and 13.8 W–W (2.75 to 3.18 Å) bonds per nm², for the two new faces together.", "The remaining notes are on the crystal's structure and ground state.", "Another structure of this formula, one from OQMD in space group Cmmm, lies 7 meV per atom below the crystal."]}, "run_times": {"this_property": ["The learned potential PET-OMat, first guess at the structure, which DFT may not use (8 atoms): 7 s on 4 vCPUs (AMD EPYC).", "The learned potential PET-OMat, screening and relaxations of candidate slabs, 3 runs (at most 112 atoms): from 26 s (1 face) to 2.7 min (12 faces) on 16 vCPUs, summing to 3.9 min.", "r²SCAN relaxation in a fixed cell, 4 runs (cell with vacuum): from 35 s (24 atoms, 48 k-points, 7 steps) to 2.7 min (24 atoms, 48 k-points, 6 steps) on 16 vCPUs, summing to 5.0 min.", "r²SCAN single point, 7 runs: from 9 s (8 atoms, 1,620 k-points) to 58 s (24 atoms, 108 k-points, cell with vacuum) on 16 vCPUs, summing to 4.0 min.", "Together these used 3.4 vCPU-hours.", "These runs were for 4 cuts of its faces together."]}}